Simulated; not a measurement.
{"series": "HfO2 with n Sc on cation sites and n F on anion sites, in a cell of 32 formula units, stress-free", "what_changes": "the number n", "about": "These values are gathered from the members' own records, and the series may have further members that aren't given here. A pair of members is compared in the methods that have both. The methods disagree on it if two put it in opposite orders, each by more than any stated margin, and it's otherwise too close to tell if one is within that margin. Signs are counted likewise. A percentage is null where the mean size is within the margin. Agreement between methods doesn't show that they're right.", "quantities": [{"quantity": "the monoclinic (P2₁/c) phase's energy over the polar phase's, in meV per formula unit", "methods_and_checks": ["DFT, from structures that the learned potential PET-MAD proposed. Each semilocal functional has its own relaxations, and any other method is a single point on those of r²SCAN+rVV10. The nearest checks against measurements follow, for r²SCAN+rVV10. The tetragonal phase's energy over the monoclinic's at 0 K, against the heats of that change in hot HfO2 and ZrO2: 28% too high on 2 values (mark 30%); the change is 98% off. This missed our marks. Whether the dopants with which one lab found a high remanent polarisation (Y, La, Sr, Ba, Nd, Sm and Er) favour polar over monoclinic HfO2, at 6.25%, more than those with a low one (Al, Ga, In, Mg, Co and Ni): 42 of 42 pairs go the right way. This met our marks. The order within either group wasn't tested. Which way HfO2's phases move with more Y, Sr, Ba, Mg or Ce, against experiment: 5 of 6 go the right way. This met our marks. The wrong one is Mg's."], "members": [{"member": "n = 0 (Hf32O64)", "r²SCAN+rVV10": -44.2, "r²SCAN": -61.7, "PBEsol": -60.8, "LDA": -49.6, "HSE06": -69.3, "RPA@r²SCAN": -45.1}, {"member": "n = 1 (Hf31ScO63F)", "r²SCAN+rVV10": -43.3, "r²SCAN": -60.6, "PBEsol": -59.7, "LDA": -48.6, "HSE06": -68.6}, {"member": "n = 2 (Hf30Sc2O62F2)", "r²SCAN+rVV10": -43.0, "r²SCAN": -60.0, "PBEsol": -59.3, "LDA": -48.5, "HSE06": -68.4}, {"member": "n = 4 (Hf28Sc4O60F4)", "r²SCAN+rVV10": -43.3, "r²SCAN": -60.1, "PBEsol": -59.1, "LDA": -48.5, "HSE06": -69.4}], "agreement": {"margin": 2.0, "all methods": {"on_each_member's_sign": {"agree": 4, "disagree": 0}, "on_each_pair's_order": {"agree": 0, "disagree": 0, "too_close_to_tell": 6}}, "r²SCAN against r²SCAN+rVV10": {"on_each_member's_sign": {"agree": 4, "disagree": 0}, "on_each_pair's_order": {"agree": 0, "disagree": 0, "too_close_to_tell": 6}, "mean_difference": -17.2, "mean_absolute_difference_as_percent_of_the_mean_size": 39.5, "mean_absolute_difference_in_changes_between_members_as_percent_of_their_mean_size": null}, "PBEsol against r²SCAN+rVV10": {"on_each_member's_sign": {"agree": 4, "disagree": 0}, "on_each_pair's_order": {"agree": 0, "disagree": 0, "too_close_to_tell": 6}, "mean_difference": -16.3, "mean_absolute_difference_as_percent_of_the_mean_size": 37.5, "mean_absolute_difference_in_changes_between_members_as_percent_of_their_mean_size": null}, "LDA against r²SCAN+rVV10": {"on_each_member's_sign": {"agree": 4, "disagree": 0}, "on_each_pair's_order": {"agree": 0, "disagree": 0, "too_close_to_tell": 6}, "mean_difference": -5.35, "mean_absolute_difference_as_percent_of_the_mean_size": 12.3, "mean_absolute_difference_in_changes_between_members_as_percent_of_their_mean_size": null}, "HSE06 against r²SCAN+rVV10": {"on_each_member's_sign": {"agree": 4, "disagree": 0}, "on_each_pair's_order": {"agree": 0, "disagree": 0, "too_close_to_tell": 6}, "mean_difference": -25.5, "mean_absolute_difference_as_percent_of_the_mean_size": 58.6, "mean_absolute_difference_in_changes_between_members_as_percent_of_their_mean_size": null}}}, {"quantity": "the tetragonal (P4₂/nmc) phase's energy over the polar phase's, in meV per formula unit", "methods_and_checks": ["DFT, from structures that the learned potential PET-MAD proposed. Each semilocal functional has its own relaxations, and any other method is a single point on those of r²SCAN+rVV10. The nearest checks against measurements follow, for r²SCAN+rVV10. The tetragonal phase's energy over the monoclinic's at 0 K, against the heats of that change in hot HfO2 and ZrO2: 28% too high on 2 values (mark 30%); the change is 98% off. This missed our marks. Whether the dopants with which one lab found a high remanent polarisation (Y, La, Sr, Ba, Nd, Sm and Er) favour polar over monoclinic HfO2, at 6.25%, more than those with a low one (Al, Ga, In, Mg, Co and Ni): 42 of 42 pairs go the right way. This met our marks. The order within either group wasn't tested. Which way HfO2's phases move with more Y, Sr, Ba, Mg or Ce, against experiment: 5 of 6 go the right way. This met our marks. The wrong one is Mg's."], "members": [{"member": "n = 0 (Hf32O64)", "r²SCAN+rVV10": 81.3, "r²SCAN": 82.7, "PBEsol": 75.3, "LDA": 68.3, "HSE06": 77.2, "RPA@r²SCAN": 74.4}, {"member": "n = 1 (Hf31ScO63F)", "note": "Its own record lists a doubt. Of the Hf and Zr that could have eight bonds in the tetragonal cell, fewer keep them in r²SCAN (52%) than in r²SCAN+rVV10 (100%). So that cell has distorted there, and part of the difference between the functionals is one of structure.", "r²SCAN+rVV10": 83.2, "PBEsol": 77.1, "LDA": 70.5, "HSE06": 78.9}, {"member": "n = 2 (Hf30Sc2O62F2)", "r²SCAN+rVV10": 78.8, "r²SCAN": 78.6, "PBEsol": 72.0, "LDA": 67.4, "HSE06": 72.9}, {"member": "n = 4 (Hf28Sc4O60F4)", "note": "Its own record lists a doubt. The cell that is listed as tetragonal is so only on average. It has distorted with the cell's own period, and only 50% of the Hf and Zr that could have eight bonds keep them. An undistorted tetragonal phase would lie higher.", "r²SCAN+rVV10": 51.8, "r²SCAN": 50.9, "PBEsol": 43.8, "LDA": 39.8, "HSE06": 44.7}]}, {"quantity": "the polar phase's gap, in eV", "methods_and_checks": ["DFT, from structures that the learned potential PET-MAD proposed. Each semilocal functional has its own relaxations, and any other method is a single point on those of r²SCAN+rVV10. The gap counts a defect's level. The nearest checks against measurements follow. The HSE06 gap, against a film of Hf0.5Zr0.5O2: 6% too high on 1 value (mark 10%). This met our marks."], "members": [{"member": "n = 0 (Hf32O64)", "r²SCAN+rVV10": 4.98, "r²SCAN": 4.98, "PBEsol": 4.38, "LDA": 4.37, "HSE06": 6.14, "G₀W₀@r²SCAN": 6.47}, {"member": "n = 1 (Hf31ScO63F)", "r²SCAN+rVV10": 4.92, "r²SCAN": 4.92, "PBEsol": 4.33, "LDA": 4.32, "HSE06": 6.11}, {"member": "n = 2 (Hf30Sc2O62F2)", "r²SCAN+rVV10": 4.88, "r²SCAN": 4.88, "PBEsol": 4.31, "LDA": 4.3, "HSE06": 6.09}, {"member": "n = 4 (Hf28Sc4O60F4)", "r²SCAN+rVV10": 4.9, "r²SCAN": 4.89, "PBEsol": 4.32, "LDA": 4.32, "HSE06": 6.11}], "agreement": {"margin": 0.03, "all methods": {"on_each_member's_sign": {"agree": 4, "disagree": 0}, "on_each_pair's_order": {"agree": 1, "disagree": 0, "too_close_to_tell": 5}}, "r²SCAN against r²SCAN+rVV10": {"on_each_member's_sign": {"agree": 4, "disagree": 0}, "on_each_pair's_order": {"agree": 4, "disagree": 0, "too_close_to_tell": 2}, "mean_difference": -0.0025, "mean_absolute_difference_as_percent_of_the_mean_size": 0.1, "mean_absolute_difference_in_changes_between_members_as_percent_of_their_mean_size": 9.4}, "PBEsol against r²SCAN+rVV10": {"on_each_member's_sign": {"agree": 4, "disagree": 0}, "on_each_pair's_order": {"agree": 3, "disagree": 0, "too_close_to_tell": 3}, "mean_difference": -0.585, "mean_absolute_difference_as_percent_of_the_mean_size": 11.9, "mean_absolute_difference_in_changes_between_members_as_percent_of_their_mean_size": 31.3}, "LDA against r²SCAN+rVV10": {"on_each_member's_sign": {"agree": 4, "disagree": 0}, "on_each_pair's_order": {"agree": 3, "disagree": 0, "too_close_to_tell": 3}, "mean_difference": -0.593, "mean_absolute_difference_as_percent_of_the_mean_size": 12.0, "mean_absolute_difference_in_changes_between_members_as_percent_of_their_mean_size": 34.4}, "HSE06 against r²SCAN+rVV10": {"on_each_member's_sign": {"agree": 4, "disagree": 0}, "on_each_pair's_order": {"agree": 1, "disagree": 0, "too_close_to_tell": 5}, "mean_difference": 1.19, "mean_absolute_difference_as_percent_of_the_mean_size": 24.2, "mean_absolute_difference_in_changes_between_members_as_percent_of_their_mean_size": 53.1}}}, {"quantity": "the barrier to uniform reversal by the tetragonal structure, in meV per formula unit", "methods_and_checks": ["DFT, from structures that the learned potential PET-MAD proposed. Each semilocal functional has its own relaxations, and any other method is a single point on those of r²SCAN+rVV10. A barrier is its top over the starting state, so it leaves out the larger climb from any lower structure on the way. Barriers have no measured values. The nearest checks against measurements follow, for r²SCAN+rVV10. The steepest slope of a uniform reversal's energy against its polarisation, on the route where it's least, against the coercive fields along c of (111) HfO2 films with Ce, Y or Zr: 7.7 times as large on 5 values (mark 50%). This missed our marks. Films switch by nuclei and moving walls."], "members": [{"member": "n = 0 (Hf32O64)", "r²SCAN+rVV10": 85.6, "r²SCAN": 84.6, "PBEsol": 79.8, "LDA": 78.9, "HSE06": 80.2, "RPA@r²SCAN": 83.9}, {"member": "n = 1 (Hf31ScO63F)", "r²SCAN+rVV10": 86.3, "r²SCAN": 91.3, "PBEsol": 80.3, "LDA": 78.7, "HSE06": 81.1}, {"member": "n = 2 (Hf30Sc2O62F2)", "r²SCAN+rVV10": 88.1, "r²SCAN": 87.3, "PBEsol": 81.8, "LDA": 79.6, "HSE06": 83.1}, {"member": "n = 4 (Hf28Sc4O60F4)", "r²SCAN+rVV10": 86.6, "r²SCAN": 85.4, "PBEsol": 80.1, "LDA": 77.5, "HSE06": 80.6}], "agreement": {"margin": 2.0, "all methods": {"on_each_member's_sign": {"agree": 4, "disagree": 0}, "on_each_pair's_order": {"agree": 0, "disagree": 0, "too_close_to_tell": 6}}, "r²SCAN against r²SCAN+rVV10": {"on_each_member's_sign": {"agree": 4, "disagree": 0}, "on_each_pair's_order": {"agree": 1, "disagree": 0, "too_close_to_tell": 5}, "mean_difference": 0.5, "mean_absolute_difference_as_percent_of_the_mean_size": 2.3, "mean_absolute_difference_in_changes_between_members_as_percent_of_their_mean_size": null}, "PBEsol against r²SCAN+rVV10": {"on_each_member's_sign": {"agree": 4, "disagree": 0}, "on_each_pair's_order": {"agree": 0, "disagree": 0, "too_close_to_tell": 6}, "mean_difference": -6.15, "mean_absolute_difference_as_percent_of_the_mean_size": 7.1, "mean_absolute_difference_in_changes_between_members_as_percent_of_their_mean_size": null}, "LDA against r²SCAN+rVV10": {"on_each_member's_sign": {"agree": 4, "disagree": 0}, "on_each_pair's_order": {"agree": 0, "disagree": 0, "too_close_to_tell": 6}, "mean_difference": -7.97, "mean_absolute_difference_as_percent_of_the_mean_size": 9.2, "mean_absolute_difference_in_changes_between_members_as_percent_of_their_mean_size": null}, "HSE06 against r²SCAN+rVV10": {"on_each_member's_sign": {"agree": 4, "disagree": 0}, "on_each_pair's_order": {"agree": 1, "disagree": 0, "too_close_to_tell": 5}, "mean_difference": -5.4, "mean_absolute_difference_as_percent_of_the_mean_size": 6.2, "mean_absolute_difference_in_changes_between_members_as_percent_of_their_mean_size": null}}}, {"quantity": "the barrier to uniform reversal across the cation planes, in meV per formula unit", "methods_and_checks": ["DFT, from structures that the learned potential PET-MAD proposed. Each semilocal functional has its own relaxations, and any other method is a single point on those of r²SCAN+rVV10. A barrier is its top over the starting state, so it leaves out the larger climb from any lower structure on the way. Barriers have no measured values. The nearest checks against measurements follow, for r²SCAN+rVV10. The steepest slope of a uniform reversal's energy against its polarisation, on the route where it's least, against the coercive fields along c of (111) HfO2 films with Ce, Y or Zr: 7.7 times as large on 5 values (mark 50%). This missed our marks. Films switch by nuclei and moving walls."], "members": [{"member": "n = 0 (Hf32O64)", "r²SCAN+rVV10": 167.7, "r²SCAN": 182.0, "PBEsol": 170.5, "LDA": 166.2, "HSE06": 200.1, "RPA@r²SCAN": 180.2}, {"member": "n = 1 (Hf31ScO63F)", "r²SCAN+rVV10": 163.1, "r²SCAN": 176.3, "PBEsol": 165.3, "LDA": 162.2, "HSE06": 193.7}, {"member": "n = 2 (Hf30Sc2O62F2)", "r²SCAN+rVV10": 158.1, "r²SCAN": 170.4, "PBEsol": 159.7, "LDA": 157.3, "HSE06": 187.0}, {"member": "n = 4 (Hf28Sc4O60F4)", "r²SCAN+rVV10": 145.7, "r²SCAN": 155.9, "PBEsol": 145.7, "LDA": 145.4, "HSE06": 170.3}], "agreement": {"margin": 2.0, "all methods": {"on_each_member's_sign": {"agree": 4, "disagree": 0}, "on_each_pair's_order": {"agree": 6, "disagree": 0}}, "r²SCAN against r²SCAN+rVV10": {"on_each_member's_sign": {"agree": 4, "disagree": 0}, "on_each_pair's_order": {"agree": 6, "disagree": 0}, "mean_difference": 12.5, "mean_absolute_difference_as_percent_of_the_mean_size": 7.9, "mean_absolute_difference_in_changes_between_members_as_percent_of_their_mean_size": 18.6}, "PBEsol against r²SCAN+rVV10": {"on_each_member's_sign": {"agree": 4, "disagree": 0}, "on_each_pair's_order": {"agree": 6, "disagree": 0}, "mean_difference": 1.65, "mean_absolute_difference_as_percent_of_the_mean_size": 1.0, "mean_absolute_difference_in_changes_between_members_as_percent_of_their_mean_size": 12.7}, "LDA against r²SCAN+rVV10": {"on_each_member's_sign": {"agree": 4, "disagree": 0}, "on_each_pair's_order": {"agree": 6, "disagree": 0}, "mean_difference": -0.875, "mean_absolute_difference_as_percent_of_the_mean_size": 0.6, "mean_absolute_difference_in_changes_between_members_as_percent_of_their_mean_size": 5.2}, "HSE06 against r²SCAN+rVV10": {"on_each_member's_sign": {"agree": 4, "disagree": 0}, "on_each_pair's_order": {"agree": 6, "disagree": 0}, "mean_difference": 29.1, "mean_absolute_difference_as_percent_of_the_mean_size": 18.4, "mean_absolute_difference_in_changes_between_members_as_percent_of_their_mean_size": 35.4}}}, {"quantity": "the barrier on the lowest free path found, in meV per formula unit", "methods_and_checks": ["DFT, from structures that the learned potential PET-MAD proposed. Each semilocal functional has its own relaxations, and any other method is a single point on those of r²SCAN+rVV10. A barrier is its top over the starting state, so it leaves out the larger climb from any lower structure on the way. On a free path the rows of atoms needn't reverse in step, so its barrier depends on the cell's size. The main method is r²SCAN+rVV10. The other methods have only the saddle that is highest in the main one. Barriers have no measured values. The nearest checks against measurements follow, for r²SCAN+rVV10. The steepest slope of a uniform reversal's energy against its polarisation, on the route where it's least, against the coercive fields along c of (111) HfO2 films with Ce, Y or Zr: 7.7 times as large on 5 values (mark 50%). This missed our marks. Films switch by nuclei and moving walls."], "members": [{"member": "n = 0 (Hf32O64)", "r²SCAN+rVV10": 60.9, "r²SCAN": 65.4, "PBEsol": 60.0, "LDA": 59.7}, {"member": "n = 1 (Hf31ScO63F)", "r²SCAN+rVV10": 59.1, "r²SCAN": 63.3, "PBEsol": 57.8, "LDA": 57.7}, {"member": "n = 2 (Hf30Sc2O62F2)", "r²SCAN+rVV10": 51.0, "r²SCAN": 55.9, "PBEsol": 50.7, "LDA": 49.9, "HSE06": 61.4}, {"member": "n = 4 (Hf28Sc4O60F4)", "r²SCAN+rVV10": 48.7, "r²SCAN": 52.5, "PBEsol": 48.0, "LDA": 47.0, "HSE06": 57.2}]}, {"quantity": "the polarisation that reverses by the tetragonal structure, in μC/cm²", "methods_and_checks": ["DFT, from structures that the learned potential PET-MAD proposed. Each semilocal functional has its own relaxations, and any other method is a single point on those of r²SCAN+rVV10. The nearest checks against measurements follow, for r²SCAN+rVV10. The polarisation by the tetragonal route, against spontaneous ones inferred from Y-doped HfO2 films: 12% off on 3 values (mark 20%). This met our marks. That polarisation, against √3 times the remanent one of (111) HfO2 films with Ce, Y or Zr: 2.1 times as large on 5 values (mark 20%); the changes are 46% off; 2 of 2 go the right way. This missed our marks. A remanent value counts only the part of a film that is polar and switches."], "members": [{"member": "n = 0 (Hf32O64)", "r²SCAN+rVV10": 53.9, "r²SCAN": 52.2, "PBEsol": 54.4, "LDA": 56.9}, {"member": "n = 1 (Hf31ScO63F)", "r²SCAN+rVV10": 52.6, "r²SCAN": 50.9, "PBEsol": 53.1, "LDA": 55.4}, {"member": "n = 2 (Hf30Sc2O62F2)", "r²SCAN+rVV10": 51.2, "r²SCAN": 49.6, "PBEsol": 51.7, "LDA": 54.0}, {"member": "n = 4 (Hf28Sc4O60F4)", "r²SCAN+rVV10": 49.3, "r²SCAN": 47.8, "PBEsol": 49.7, "LDA": 51.9}], "agreement": {"margin": 0.3, "all methods": {"on_each_member's_sign": {"agree": 4, "disagree": 0}, "on_each_pair's_order": {"agree": 6, "disagree": 0}}, "r²SCAN against r²SCAN+rVV10": {"on_each_member's_sign": {"agree": 4, "disagree": 0}, "on_each_pair's_order": {"agree": 6, "disagree": 0}, "mean_difference": -1.62, "mean_absolute_difference_as_percent_of_the_mean_size": 3.1, "mean_absolute_difference_in_changes_between_members_as_percent_of_their_mean_size": 4.6}, "PBEsol against r²SCAN+rVV10": {"on_each_member's_sign": {"agree": 4, "disagree": 0}, "on_each_pair's_order": {"agree": 6, "disagree": 0}, "mean_difference": 0.475, "mean_absolute_difference_as_percent_of_the_mean_size": 0.9, "mean_absolute_difference_in_changes_between_members_as_percent_of_their_mean_size": 2.0}, "LDA against r²SCAN+rVV10": {"on_each_member's_sign": {"agree": 4, "disagree": 0}, "on_each_pair's_order": {"agree": 6, "disagree": 0}, "mean_difference": 2.8, "mean_absolute_difference_as_percent_of_the_mean_size": 5.4, "mean_absolute_difference_in_changes_between_members_as_percent_of_their_mean_size": 7.9}}}, {"quantity": "the polarisation that reverses across the cation planes, in μC/cm²", "methods_and_checks": ["DFT, from structures that the learned potential PET-MAD proposed. Each semilocal functional has its own relaxations, and any other method is a single point on those of r²SCAN+rVV10. The nearest checks against measurements follow, for r²SCAN+rVV10. The polarisation by the tetragonal route, against spontaneous ones inferred from Y-doped HfO2 films: 12% off on 3 values (mark 20%). This met our marks. That polarisation, against √3 times the remanent one of (111) HfO2 films with Ce, Y or Zr: 2.1 times as large on 5 values (mark 20%); the changes are 46% off; 2 of 2 go the right way. This missed our marks. A remanent value counts only the part of a film that is polar and switches."], "members": [{"member": "n = 0 (Hf32O64)", "r²SCAN+rVV10": 68.2, "r²SCAN": 69.3, "PBEsol": 67.7, "LDA": 67.4}, {"member": "n = 1 (Hf31ScO63F)", "r²SCAN+rVV10": 67.3, "r²SCAN": 68.3, "PBEsol": 66.9, "LDA": 66.6}, {"member": "n = 2 (Hf30Sc2O62F2)", "r²SCAN+rVV10": 66.4, "r²SCAN": 67.5, "PBEsol": 66.1, "LDA": 65.8}, {"member": "n = 4 (Hf28Sc4O60F4)", "r²SCAN+rVV10": 64.2, "r²SCAN": 65.2, "PBEsol": 64.0, "LDA": 63.8}], "agreement": {"margin": 0.3, "all methods": {"on_each_member's_sign": {"agree": 4, "disagree": 0}, "on_each_pair's_order": {"agree": 6, "disagree": 0}}, "r²SCAN against r²SCAN+rVV10": {"on_each_member's_sign": {"agree": 4, "disagree": 0}, "on_each_pair's_order": {"agree": 6, "disagree": 0}, "mean_difference": 1.05, "mean_absolute_difference_as_percent_of_the_mean_size": 1.6, "mean_absolute_difference_in_changes_between_members_as_percent_of_their_mean_size": 3.1}, "PBEsol against r²SCAN+rVV10": {"on_each_member's_sign": {"agree": 4, "disagree": 0}, "on_each_pair's_order": {"agree": 6, "disagree": 0}, "mean_difference": -0.35, "mean_absolute_difference_as_percent_of_the_mean_size": 0.5, "mean_absolute_difference_in_changes_between_members_as_percent_of_their_mean_size": 7.8}, "LDA against r²SCAN+rVV10": {"on_each_member's_sign": {"agree": 4, "disagree": 0}, "on_each_pair's_order": {"agree": 6, "disagree": 0}, "mean_difference": -0.625, "mean_absolute_difference_as_percent_of_the_mean_size": 0.9, "mean_absolute_difference_in_changes_between_members_as_percent_of_their_mean_size": 10.1}}}]}